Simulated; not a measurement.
{"material": "A free film of non-polar orthorhombic (Pbcn) HfO2 with (100) faces, 6 layers of cations thick, at its crystal's own lattice, with 1 × (HF taken up) on each face of the cell", "series": ["A free film of non-polar orthorhombic (Pbcn) HfO2 with (100) faces, 6 layers of cations thick, at its crystal's own lattice, with both faces ended alike. What changes is the ending.", "A free film of HfO2 with faces that come from the fluorite cube's {100}, 6 layers of cations thick, at its crystal's own lattice, with 1 × (HF taken up) on each face of the cell. What changes is the phase and its face.", "A free film of a compound in the phase non-polar orthorhombic (Pbcn) with (100) faces, 6 layers of cations thick, at its crystal's own lattice, with 1 × (HF taken up) on each face of the cell. What changes is the compound."], "method": "Plane-wave PAW DFT in VASP 6.6.1, with static nuclei and a 600 eV cutoff, on a neutral periodic film of Hf12O24H2F2 with 14 Å of vacuum and a dipole correction. It was cut from the crystal's r²SCAN+rVV10 structure (indexed on a cell of 4.899, 5.708 and 5.204 Å at 90.0°, 90.0° and 90.0°), with a face of 5.204 × 5.708 Å at 90.0°. Energies are on a 2×2 k-mesh that is shifted off Γ. Levels are on a 2×2 one with Γ, which can miss a band's edge, and so are HSE06's energies, as differences from r²SCAN+rVV10's. One-shot HSE06 is HSE06's energy and levels on r²SCAN+rVV10's orbitals, without self-consistency. There is no vibrational energy, substrate or electrode. The learned potential PET-MAD, with an electrostatic term of ours, relaxed 580 arrangements of a face on 2 cuts of the crystal, with the inside held, and then 59 whole films. It also relaxed 6 starts made from the forms that like films take at another thickness or strain, in a smaller cell or in a like compound. With steps from PET-MAD, r²SCAN+rVV10 relaxed 4 structures, and this is the lowest that keeps the phase. The others ended +0.05, +0.62 and +0.75 eV from it. No larger cell was searched, and no other phase unless this film or a like one fell into it. Every atom was free, with no symmetry. The other functionals' values are single points on that structure and on its crystal's. By our own marks, a film keeps its phase if at most a twentieth of its middle layers' bonds break, as few are new, and as vectors they lie within 0.35 Å of the crystal's on average. A bond that moves by over 1.2 Å counts as broken.", "known_errors": ["We have no measured energy for this sort of ending.", "The crystals' ionisation energies in HSE06, one-shot or self-consistent, against 9 from photoemission on oxides and GaN: 7% off on average (our mark is 10%), and 3 are too large in size; the changes between them are 71% off (mark 50%), and 24 of 27 go the right way. This missed our marks.", "A search with twice the effort, from another seed, found a lower form, by over 0.02 J/m², in 3 of 34 films with an ending or moved ions that keep their phase. The largest gain was 0.09 J/m², or 8% of their mean surface energy.", "The records give the forms so found, but a film with no such start may have missed as much.", "With hydrogen on the faces, the levels depend on which of several nearly tied arrangements is lowest. In 33 of our first 94 watered films with several forms, those within 0.1 eV of each other differed by over 0.5 eV in the vacuum's step, and by up to 1.9 eV, or 30% of an ionisation energy.", "In PBEsol, Quantum ESPRESSO's energies for each area differ from VASP's by 1.1% on average, in 82 of our bare films.", "On average over the 348 of our bare HfO2 films that had both, one-shot HSE06 differs from self-consistent HSE06 by 0.3% in the energy for each area, +0.05 eV (+0.6%) in the ionisation energy and +0.13 eV (+2.5%) in the gap.", "Another code, our DFT code, with its own PAW files, puts the polar, antipolar and tetragonal crystals' r²SCAN+rVV10 energies over the monoclinic's within 2.1 meV per cation of VASP's, and within 3.5%."], "doubts": ["It was cut through a plane of cations, which left at least one face grooved or stepped, with its outer plane only partly filled. Its layers here are equal groups of cations in order of their heights as cut, and one may span two planes.", "Some of these results are doubtful; see the notes after them."], "thickness_at_the_crystal's_density_nm": 1.47, "r²SCAN+rVV10_phase": "Of the 42 bonds that its middle has as cut, it has broken 0, and it has made 0 new. As vectors they lie 0.05 Å from the crystal's. The coordination there is 5.9. So it keeps its phase.", "energies": {"about": "The film's energy over that of its crystal and the gases, for the area of its two faces, so it's their mean. The cell takes up 2 HF, as free molecules at 0 K.", "surface_energy_J_per_m2": {"r²SCAN+rVV10": 0.674, "r²SCAN": 0.487, "PBEsol": 0.38, "LDA": 0.445, "one-shot HSE06": 0.404, "HSE06": 0.398, "spread_as_percent_of_the_main_value": 44}, "the_compound's_usual_phase": "monoclinic (P2₁/c)", "the_film's_energy_over_that_phase's_crystal_and_the_gases_meV_per_cation": {"r²SCAN+rVV10": 328.8, "r²SCAN": 243.3, "PBEsol": 250.7, "LDA": 322.4, "one-shot HSE06": 190.3, "HSE06": 188.5}, "its_own_crystal's_part_of_that_meV_per_cation": {"r²SCAN+rVV10": 120.4, "r²SCAN": 92.7, "PBEsol": 133.1, "LDA": 184.9, "one-shot HSE06": 65.4, "HSE06": 65.5}, "coverage": "3.37 × (HF taken up) per nm²", "energy_of_the_change_from_the_bare_film_eV": {"for": "each (HF taken up)", "r²SCAN+rVV10": -3.101, "r²SCAN": -3.019, "PBEsol": -2.875, "LDA": -3.116, "one-shot HSE06": -2.864, "HSE06": -2.86, "methods_agree_on_the_sign": "yes"}}, "r²SCAN+rVV10_stress": {"about": "The film's stress beyond its crystal's, as the mean of its two faces. It's positive where a face would shrink, and x is along the cell's first axis.", "surface_stress_N_per_m": {"xx": -1.2, "yy": 0.68, "xy": -0.91}}, "levels_eV": {"the_top's_vacuum_over_the_bottom's": {"r²SCAN+rVV10": 0.0, "r²SCAN": 0.0, "PBEsol": 0.0, "LDA": 0.0, "HSE06": 0.0}, "about_the_edges": "Against the vacuum beside each face. The film's own edges are its last filled and first empty levels, wherever in the film they lie. The crystal's edges are those of the bulk, placed by the mean potential at the middle layers' cations, so they leave out surface states and confinement.", "the_film's_own_edges": {"r²SCAN+rVV10": {"top": {"ionisation_energy": 8.61, "electron_affinity": 3.23}, "bottom": {"ionisation_energy": 8.61, "electron_affinity": 3.23}, "gap": 5.38}, "one-shot HSE06": {"top": {"ionisation_energy": 9.37, "electron_affinity": 2.75}, "bottom": {"ionisation_energy": 9.37, "electron_affinity": 2.75}, "gap": 6.62}, "HSE06": {"top": {"ionisation_energy": 9.42, "electron_affinity": 2.91}, "bottom": {"ionisation_energy": 9.42, "electron_affinity": 2.91}, "gap": 6.5}}, "the_crystal's_edges": {"r²SCAN+rVV10": {"top": {"ionisation_energy": 8.7, "electron_affinity": 3.32}, "bottom": {"ionisation_energy": 8.7, "electron_affinity": 3.32}, "gap": 5.38}, "one-shot HSE06": {"top": {"ionisation_energy": 9.44, "electron_affinity": 2.84}, "bottom": {"ionisation_energy": 9.44, "electron_affinity": 2.85}, "gap": 6.59}, "HSE06": {"top": {"ionisation_energy": 9.5, "electron_affinity": 3.02}, "bottom": {"ionisation_energy": 9.5, "electron_affinity": 3.02}, "gap": 6.48}}, "change_in_the_crystal's_ionisation_energy_from_the_bare_film_as_the_faces'_mean": {"r²SCAN+rVV10": 0.57, "one-shot HSE06": 0.57, "HSE06": 0.63, "methods_agree_on_the_sign": "yes"}}, "r²SCAN+rVV10_structure": {"about": "Coordinations are Hoppe's effective ones, with their weighted bond lengths. An anion's charge is Bader's, with its hydrogens'. A face's anions are those down to 1.2 Å under its outer layer of cations.", "space_group_within_0.05_A": "P-1", "its_cut_leaves_two_like_faces": true, "the_crystal": {"coordination": 5.9, "bond_A": 2.081, "bader_charge_e": 2.67, "anions": ["8 O on 3 cations at 2.09 Å, -1.33 e"]}, "layers_of_cations_from_the_top": {"coordination": [5.3, 5.9, 5.9, 5.9, 5.9, 5.3], "bond_A": [2.038, 2.087, 2.082, 2.082, 2.087, 2.038], "bader_charge_e": [2.62, 2.67, 2.67, 2.67, 2.67, 2.62]}, "each_face's_anions_and_any_foreign_ones_inside": {"top": ["1 F on 1 cation at 1.90 Å, -0.69 e", "1 O on 2 cations at 2.00 Å, -1.27 e", "2 O on 3 cations at 2.08 Å, -1.29 e", "1 OH on 2 cations at 2.12 Å, -0.68 e"], "bottom": ["1 F on 1 cation at 1.90 Å, -0.69 e", "1 O on 2 cations at 2.00 Å, -1.27 e", "2 O on 3 cations at 2.08 Å, -1.29 e", "1 OH on 2 cations at 2.12 Å, -0.68 e"]}, "cell_A": [[5.204, 0.0, 0.0], [0.0, 5.708, 0.0], [0.0, 0.0, 31.8]], "fractional_positions": {"F": "0.3373 0.7611 0.7793; 0.6629 0.2385 0.2207", "Hf": "0.3260 0.7707 0.7196; 0.2531 0.3189 0.6567; 0.7474 0.6767 0.6530; 0.7477 0.1772 0.5774; 0.2504 0.8221 0.5766; 0.2500 0.3212 0.5002; 0.7502 0.6786 0.4998; 0.7497 0.1777 0.4234; 0.2524 0.8226 0.4226; 0.2527 0.3231 0.3470; 0.7471 0.6808 0.3433; 0.6741 0.2291 0.2804", "H": "0.9218 0.0581 0.7021; 0.0783 0.9417 0.2979", "O": "0.1110 0.0703 0.7000; 0.5131 0.4781 0.6952; 0.6105 0.9333 0.6912; 0.0466 0.5904 0.6903; 0.9159 0.3753 0.6229; 0.4148 0.5968 0.6183; 0.4182 0.1065 0.6121; 0.9221 0.8888 0.6106; 0.5769 0.8958 0.5421; 0.0745 0.1059 0.5421; 0.0749 0.6031 0.5352; 0.5779 0.3943 0.5348; 0.4223 0.6055 0.4652; 0.9253 0.3967 0.4648; 0.9256 0.8939 0.4579; 0.4232 0.1040 0.4579; 0.0781 0.1110 0.3894; 0.5820 0.8933 0.3879; 0.5853 0.4030 0.3817; 0.0842 0.6245 0.3771; 0.9535 0.4093 0.3097; 0.3896 0.0665 0.3088; 0.4871 0.5217 0.3048; 0.8891 0.9294 0.3000"}}, "notes_on_the_results": {"doubts": ["It lies on another cut of the crystal than the one that breaks the fewest bonds, on which it ended higher or left its phase. Like films may lie on either cut, and a difference between them can be mainly due to that.", "The bare film that its change counts from lies on another cut of the crystal, so that change includes rearranging the film from one cut to the other.", "The bare film that its change counts from is only metastable, 0.37 J/m² over one that has left the phase, in r²SCAN+rVV10."]}, "run_times": ["a crystal's r²SCAN+rVV10 relaxation in VASP, with steps from PET-MAD, 2 runs (12 atoms): 415 to 473 s each on 16 vCPUs (AMD EPYC).", "a search of the faces with the learned potential PET-MAD, 6 runs (36 to 40 atoms): 114 to 333 s each on 16 vCPUs (AMD EPYC, Intel Xeon).", "a film's r²SCAN+rVV10 relaxation in VASP, with steps from PET-MAD, 8 runs (36 to 40 atoms): 430 to 983 s each on 16 vCPUs (AMD EPYC, Intel Xeon).", "relaxations with the learned potential PET-MAD, 8 runs (36 to 40 atoms): 17 to 84 s each on 8 vCPUs (AMD EPYC, Intel Xeon).", "a film's single points in VASP, in r²SCAN+rVV10, r²SCAN, PBEsol and the LDA, with Bader's charges by critic2, 2 runs (36 to 40 atoms): 642 to 880 s each on 16 vCPUs (AMD EPYC).", "a film's one-shot HSE06 single point in VASP, after one in r²SCAN+rVV10, 2 runs (36 to 40 atoms): 387 to 400 s each on 16 vCPUs (AMD EPYC, Intel Xeon).", "a film's HSE06 single point in VASP, after one in r²SCAN+rVV10, 2 runs (36 to 40 atoms): 1,228 to 2,309 s each on 32 vCPUs (AMD EPYC).", "a crystal's single points in VASP, in r²SCAN+rVV10, r²SCAN, PBEsol and the LDA, with Bader's charges by critic2 (12 atoms): 166 s on 8 vCPUs (AMD EPYC).", "a crystal's one-shot HSE06 single point in VASP, after one in r²SCAN+rVV10, 3 runs (12 atoms): 105 to 192 s each on 8 vCPUs (AMD EPYC).", "a crystal's HSE06 single point in VASP, after one in r²SCAN+rVV10 (12 atoms): 637 s on 16 vCPUs (AMD EPYC).", "a crystal's single points in VASP, in r²SCAN+rVV10, r²SCAN, PBEsol and the LDA, with Bader's charges by critic2, 2 runs (12 atoms): 176 to 228 s each on 16 vCPUs (AMD EPYC).", "a crystal's HSE06 single point in VASP, after one in r²SCAN+rVV10, 2 runs (12 atoms): 583 to 905 s each on 32 vCPUs (AMD EPYC).", "a molecule's r²SCAN+rVV10 relaxation in VASP, and its single points in the other functionals (2 atoms): 496 s on 16 vCPUs (AMD EPYC)."]}